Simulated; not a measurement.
{"formula": "ScMn3Ni8", "space_group": "P3m1", "property": "magnetic ground state among collinear orders", "method": {"name": "r²SCAN", "program": "dft", "known_error": "On metals of V to Ni other than oxides and halides in our tests, it told rightly whether a magnet has a net moment or is an antiferromagnet in 82 of 96, made strong magnets' net moments 14% too large on average, and gave moments to 13 of 22 that have no magnetic order. Its competing phases and elements may have used any of our builds. Put on one zero, their energies agreed within 0.13 meV per atom in nine of ten, but about one magnetic run in fifty ended in another state."}, "notes": ["The moments are spins alone, and a site's is that within a sphere whose radius is about 0.4 of its atom's shortest bond.", "A label such as Mn1 counts that element's sites, in the structure's order.", "Moments that are too large can reverse the polarisation's sign, as they do in iron.", "In our tests r²SCAN made most magnetic metals' net moments too large, a few by over half. A weak moment can be several times too large, and even a large one may not be real."], "caution": "Some of these results are doubtful; see the notes after them.", "values": {"magnetic_order": "ferromagnetic", "kind_of_order_is_decided_in_this_method": true, "net_moment_μB_per_formula_unit": 15.98, "magnetisation_T": 1.25, "site_moments_μB": {"Sc": -0.18, "Mn1": 3.94, "Mn2": 3.94, "Mn3": 3.94, "Ni1": 0.78, "Ni2": 0.59, "Ni3": 0.58, "Ni4": 0.61}, "spin_polarisation_at_fermi_level_percent": -62, "list_of_orders": [{"order": "parallel spins", "energy_meV_per_magnetic_atom": 0}, {"order": "spins opposed in none of the Mn2–Mn3 pairs at 2.76 Å, none of the Mn1–Mn2 pairs at 2.87 Å and all of the Mn1–Mn3 pairs at 4.86 Å", "energy_meV_per_magnetic_atom": 5.1}, {"order": "spins opposed in all of the Mn2–Mn3 pairs at 2.76 Å, all of the Mn1–Mn2 pairs at 2.87 Å and none of the Mn1–Mn3 pairs at 4.86 Å", "energy_meV_per_magnetic_atom": 5.7}]}, "structure": {"cell": {"a": 4.721, "c": 7.689}, "sites": [["Sc", "1a", 0, 0, 0], ["Mn", "1a", 0, 0, 0.3795], ["Mn", "1b", "1/3", "2/3", 0.4965], ["Mn", "1b", "1/3", "2/3", 0.8557], ["Ni", "1c", "2/3", "1/3", 0.4312], ["Ni", "1c", "2/3", "1/3", 0.9322], ["Ni", "3d", 0.4969, 0.5031, 0.1865], ["Ni", "3d", 0.8353, 0.1647, 0.6795]], "relaxed_in": "r²SCAN", "starting_structure": "a calculated one from the Alexandria database"}, "ground_state": {"method": "r²SCAN", "program": "dft", "energy_above_hull_meV_per_atom": 48}, "notes_on_the_results": {"notes": ["By their coarse meshes of k-points, the list's energies can be several meV off.", "The polarisation is averaged over about 0.1 eV, and is negative since it favours the minority spin.", "This is the lowest state found from 18 collinear starts. The list's distances and energies, per Mn or Ni atom, are from rougher runs with fewer k-points, on the structure relaxed from parallel spins. With the two compared states relaxed and with the full k-points, the best other state (spins opposed in all of the Mn2–Mn3 pairs at 2.76 Å, all of Mn1–Mn2 at 2.87 Å and none of Mn1–Mn3 at 4.86 Å) lies 4.9 meV per Mn or Ni atom higher. The list leaves out further states, from +7.8 up."]}}